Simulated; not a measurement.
{"material": "Sn(100) on SiO₂(110) (rutile structure)", "family": "metal films on oxides and halides", "design": {"metal": "Sn(100)", "substrate": "r-SiO2(110)"}, "interface": "Sn(100) on SiO₂(110) (rutile structure)", "metal_structure": "β-tin", "model": "A clean film on a clean face, at 0 K. It is strained to a common cell with at least six of its atoms to a layer, and never to a smaller one or a multiple of that, even where the two lattices match, so it usually meets the face at many different sites. The work of adhesion is the work to part them, or twice the metal's surface energy if that is less. The contact angle follows from it by the Young–Dupré equation.", "method": "r²SCAN+rVV10 with PAW at 450 eV, in the DFT code. The learned potential PET-MAD searched for the face's reconstruction and the film's placing, and DFT relaxed the lowest that it found, with the ceramic's lower half held and the film's outer layers rigid. There is no dipole correction. The ceramic's surface energy is the mean for slabs of six and of seven layers, which give 1.68 and 1.69 J/m², by r²SCAN+rVV10, with its own PAW datasets and a smooth cutoff centred on 540 eV. Those two had every atom free, 0.05 eV of smearing and a dipole correction. Each material's crystal, the ceramic's surface energy, the metal's and an insulator's band edges were calculated once beforehand, and aren't among this design's timed runs. The crystals and edges are from the DFT code, and a surface energy whose method isn't given above is from the DFT code.", "check_against_measurements": {"summary": "The work of adhesion was compared with published wetting, mostly read at second hand (Harding 1970, Ogino 1973, Li 1992, Gladkikh 2015, and others). Nearly all is of liquid drops, whose works were divided by 0.78, the median ratio of the liquids' measured tensions to the calculated surface energies. On 46 pairs, changes were 0.73 J/m² off, against 0.84 for predicting none, but changes of substrate alone were no better than predicting none, and Fe, Co and Ni on silica came out about 1 J/m² too low. So the least change is supported only for a change of metal. A single contact angle, fitted to all pairs, does better, at 0.60. Pairs that reacted in the laboratory were left out, though some are allowed here, such as Ti on MgO. The angle was not scored, and the height and the barrier are unchecked. Three pairs that were found later, on Y₂O₃ and BaTiO₃, were missed by 0.4 to 0.6 J/m², and leave those figures nearly as they are. Only 16 of the listed crystals were compared, so the rest are unchecked, as are films of Sb, Bi and compounds.", "properties": {"work of adhesion": {"bar": "missed, with an error in a change of 0.73 J/m² where at most 0.45 was allowed, and 73% of signs right where 80% were needed", "least_change_taken_as_resolved": "0.8 J/m²"}}, "failed": {"a work of adhesion's change between two substrates": "an error in a change of 0.68 J/m², against a bar of 0.45 and 0.60 for predicting no change"}}, "known_limit": "The work to part is the strained film's, while the metal's surface energy is the unstrained one. The contact angle, the cap on the work of adhesion and any interface energy therefore mix the two, and may be biased where the strain changes the film's area by over 5%, as it does in this cell. The size of that bias wasn't calculated.", "caution": "Some of these results are doubtful; see the notes after them.", "work_of_adhesion_J_per_m2": 0.6, "work_to_part_J_per_m2": 0.6, "work_to_part_before_sides_relax_J_per_m2": 1.0, "work_to_part_by_PET_MAD_J_per_m2": 0.33, "given_back_as_sides_relax_J_per_m2": {"film": 0.09, "ceramic": 0.32}, "contact_angle_degrees": 90, "metal_surface_energy_J_per_m2": 0.59, "ceramic_surface_energy_mean_of_both_faces_J_per_m2": 1.68, "first_layer_above_highest_ceramic_atom_angstrom": 2.27, "first_layer_to_nearest_ceramic_atom": {"Sn–O": {"least_angstrom": 2.35, "mean_angstrom": 3.0, "film_atoms": 8, "film_atoms_near_the_least": 3, "near_means_within_angstrom": 0.35}, "Sn–Si": {"least_angstrom": 2.84, "mean_angstrom": 3.49, "film_atoms": 8, "film_atoms_near_the_least": 1, "near_means_within_angstrom": 0.35}}, "in_the_top_angstrom_of_a_cell_of_the_bare_face": "1 O and 1 Si", "area_angstrom2": 78.8, "film_principal_strains": [0.057, 0.0064], "angle_as_laid_between_film_shortest_in_plane_bond_and_face_shortest_repeat_degrees": 74.2, "k_mesh": [4, 2, 1], "electron_barrier_with_HSE06_edges_eV": 3.31, "ceramic_HSE06_gap_on_its_mesh_eV": 7.74, "barrier_range_over_the_middle_atoms_eV": 2.58, "barrier_definition": "The bulk's HSE06 conduction edge, lined up on the electrostatic potential at the slab's middle atoms, less the slab's r²SCAN+rVV10 Fermi level. The range is the span of those atoms' line-ups. That span is between single sites of a thin, relaxed slab, and isn't the mean's error. In 173 test designs the innermost atoms alone moved the mean by at most about 0.25 eV.", "bulk_HSE06_and_r2SCAN_edges_seconds_on_16_CPUs": 4, "crystals": ["SiO₂ is indexed in P42/mnm, with a = 4.175 Å, c = 2.668 Å, as DFT relaxed it. It started from the Crystallography Open Database's entry 9005796, which PET-MAD relaxed first."], "structure_relaxed_by_PET_MAD": {"cell_angstrom": [[-5.905, 0.0, 0.0], [0.0, -13.34, 0.0], [0.0, 0.0, 30.446]], "elements": ["O", "O", "O", "O", "O", "Si", "Si", "Si", "Si", "Si", "O", "O", "O", "O", "O", "O", "O", "O", "O", "O", "Si", "Si", "Si", "Si", "Si", "O", "O", "O", "O", "O", "O", "O", "O", "O", "O", "Si", "Si", "Si", "Si", "Si", "O", "O", "O", "O", "O", "O", "O", "O", "O", "O", "Si", "Si", "Si", "Si", "Si", "O", "O", "O", "O", "O", "O", "O", "O", "O", "O", "Si", "Si", "Si", "Si", "Si", "O", "O", "O", "O", "O", "O", "O", "O", "O", "O", "Si", "Si", "Si", "Si", "Si", "O", "O", "O", "O", "O", "Sn", "Sn", "Sn", "Sn", "Sn", "Sn", "Sn", "Sn", "Sn", "Sn", "Sn", "Sn", "Sn", "Sn", "Sn", "Sn", "Sn", "Sn", "Sn", "Sn", "Sn", "Sn", "Sn", "Sn", "Sn", "Sn", "Sn", "Sn", "Sn", "Sn", "Sn", "Sn"], "positions_angstrom": [[-2.952, -10.675, 5.5], [-2.952, -8.007, 5.5], [-2.952, -5.339, 5.5], [-2.952, -2.671, 5.5], [-2.952, -0.003, 5.5], [-2.952, -9.341, 6.499], [-2.952, -6.673, 6.499], [-2.952, -4.005, 6.499], [-2.952, -1.337, 6.499], [-2.952, -12.009, 6.499], [-4.816, -9.34, 6.539], [-4.816, -6.672, 6.539], [-4.816, -4.004, 6.539], [-4.816, -1.336, 6.539], [-4.816, -12.008, 6.539], [-1.088, -9.34, 6.538], [-1.088, -6.672, 6.538], [-1.088, -4.004, 6.538], [-1.088, -1.336, 6.538], [-1.088, -12.008, 6.538], [-5.904, -10.674, 6.781], [-5.904, -8.006, 6.781], [-5.904, -5.338, 6.781], [-5.904, -2.67, 6.781], [-5.904, -0.002, 6.781], [-2.952, -10.672, 7.809], [-2.952, -8.004, 7.809], [-2.952, -5.337, 7.809], [-2.952, -2.669, 7.809], [-2.952, -0.001, 7.809], [-0.0, -10.672, 8.478], [-0.0, -8.004, 8.478], [-0.0, -5.336, 8.478], [-0.0, -2.668, 8.478], [-0.0, -0.001, 8.478], [0.0, -9.338, 9.617], [0.0, -6.67, 9.617], [0.0, -4.002, 9.617], [0.0, -1.334, 9.617], [0.0, -12.006, 9.617], [-1.806, -9.338, 9.617], [-1.806, -6.67, 9.617], [-1.806, -4.002, 9.617], [-1.806, -1.334, 9.617], [-1.806, -12.006, 9.617], [-4.099, -9.338, 9.617], [-4.099, -6.67, 9.617], [-4.099, -4.002, 9.617], [-4.099, -1.334, 9.617], [-4.099, -12.006, 9.617], [-2.952, -10.672, 9.617], [-2.952, -8.004, 9.617], [-2.952, -5.336, 9.617], [-2.952, -2.668, 9.617], [-2.952, 0.0, 9.617], [-5.906, -10.67, 10.776], [-5.906, -8.0, 10.779], [-5.906, -5.336, 10.785], [-5.906, -2.672, 10.779], [-5.906, -0.002, 10.776], [-2.952, -10.671, 11.466], [-2.952, -8.002, 11.486], [-2.952, -5.336, 11.487], [-2.952, -2.668, 11.487], [-2.952, 0.002, 11.461], [-2.952, -9.366, 12.71], [-2.952, -6.679, 12.708], [-2.952, -3.996, 12.703], [-2.952, -1.297, 12.696], [-2.953, -12.0, 12.747], [-4.811, -9.336, 12.717], [-4.809, -6.671, 12.732], [-4.808, -3.998, 12.732], [-4.81, -1.332, 12.715], [-4.811, -12.004, 12.715], [-1.095, -9.337, 12.718], [-1.096, -6.671, 12.734], [-1.096, -3.998, 12.734], [-1.095, -1.333, 12.716], [-1.094, -12.004, 12.718], [-0.001, -10.674, 12.46], [-0.0, -8.008, 12.465], [0.0, -5.335, 12.474], [-0.0, -2.661, 12.464], [-0.0, 0.005, 12.459], [-2.952, -10.665, 13.779], [-2.952, -8.015, 13.785], [-2.952, -5.334, 13.784], [-2.952, -2.65, 13.78], [-2.952, -0.004, 13.771], [-2.93, -2.36, 16.077], [-2.931, -5.37, 16.188], [-2.924, -8.354, 16.175], [-2.915, -12.262, 16.88], [0.023, -1.952, 16.411], [0.024, -5.28, 16.445], [0.028, -8.755, 16.454], [0.035, -11.984, 16.392], [0.026, -0.118, 19.041], [0.024, -3.465, 19.008], [0.028, -6.816, 19.002], [0.026, -10.168, 19.075], [-2.927, -0.884, 19.154], [-2.928, -3.97, 19.161], [-2.924, -7.292, 19.218], [-2.927, -10.393, 19.243], [-2.927, -1.568, 22.012], [-2.927, -4.902, 22.012], [-2.927, -8.237, 22.012], [-2.927, -11.572, 22.012], [0.026, -2.401, 22.012], [0.026, -5.736, 22.012], [0.026, -9.071, 22.012], [0.026, -12.406, 22.012], [0.026, 0.1, 24.946], [0.026, -3.235, 24.946], [0.026, -6.57, 24.946], [0.026, -9.905, 24.946], [-2.927, -0.734, 24.946], [-2.927, -4.069, 24.946], [-2.927, -7.404, 24.946], [-2.927, -10.739, 24.946]]}, "structure_relaxed_by_DFT": {"cell_angstrom": [[-5.905, 0.0, 0.0], [0.0, -13.34, 0.0], [0.0, 0.0, 30.446]], "elements": ["O", "O", "O", "O", "O", "Si", "Si", "Si", "Si", "Si", "O", "O", "O", "O", "O", "O", "O", "O", "O", "O", "Si", "Si", "Si", "Si", "Si", "O", "O", "O", "O", "O", "O", "O", "O", "O", "O", "Si", "Si", "Si", "Si", "Si", "O", "O", "O", "O", "O", "O", "O", "O", "O", "O", "Si", "Si", "Si", "Si", "Si", "O", "O", "O", "O", "O", "O", "O", "O", "O", "O", "Si", "Si", "Si", "Si", "Si", "O", "O", "O", "O", "O", "O", "O", "O", "O", "O", "Si", "Si", "Si", "Si", "Si", "O", "O", "O", "O", "O", "Sn", "Sn", "Sn", "Sn", "Sn", "Sn", "Sn", "Sn", "Sn", "Sn", "Sn", "Sn", "Sn", "Sn", "Sn", "Sn", "Sn", "Sn", "Sn", "Sn", "Sn", "Sn", "Sn", "Sn", "Sn", "Sn", "Sn", "Sn", "Sn", "Sn", "Sn", "Sn"], "positions_angstrom": [[-2.952, -10.675, 5.5], [-2.952, -8.007, 5.5], [-2.952, -5.339, 5.5], [-2.952, -2.671, 5.5], [-2.952, -0.003, 5.5], [-2.952, -9.341, 6.499], [-2.952, -6.673, 6.499], [-2.952, -4.005, 6.499], [-2.952, -1.337, 6.499], [-2.952, -12.009, 6.499], [-4.816, -9.34, 6.539], [-4.816, -6.672, 6.539], [-4.816, -4.004, 6.539], [-4.816, -1.336, 6.539], [-4.816, -12.008, 6.539], [-1.088, -9.34, 6.538], [-1.088, -6.672, 6.538], [-1.088, -4.004, 6.538], [-1.088, -1.336, 6.538], [-1.088, -12.008, 6.538], [-5.904, -10.674, 6.781], [-5.904, -8.006, 6.781], [-5.904, -5.338, 6.781], [-5.904, -2.67, 6.781], [-5.904, -0.002, 6.781], [-2.952, -10.672, 7.809], [-2.952, -8.004, 7.809], [-2.952, -5.337, 7.809], [-2.952, -2.669, 7.809], [-2.952, -0.001, 7.809], [-0.0, -10.672, 8.478], [-0.0, -8.004, 8.478], [-0.0, -5.336, 8.478], [-0.0, -2.668, 8.478], [-0.0, -0.001, 8.478], [0.0, -9.338, 9.617], [0.0, -6.67, 9.617], [0.0, -4.002, 9.617], [0.0, -1.334, 9.617], [0.0, -12.006, 9.617], [-1.806, -9.338, 9.617], [-1.806, -6.67, 9.617], [-1.806, -4.002, 9.617], [-1.806, -1.334, 9.617], [-1.806, -12.006, 9.617], [-4.099, -9.338, 9.617], [-4.099, -6.67, 9.617], [-4.099, -4.002, 9.617], [-4.099, -1.334, 9.617], [-4.099, -12.006, 9.617], [-2.952, -10.672, 9.617], [-2.952, -8.004, 9.617], [-2.952, -5.336, 9.617], [-2.952, -2.668, 9.617], [-2.952, 0.0, 9.617], [-5.905, -10.672, 10.748], [-5.905, -8.023, 10.743], [-5.905, -5.344, 10.782], [-5.905, -2.653, 10.755], [-5.905, 0.01, 10.749], [-2.952, -10.675, 11.421], [-2.952, -8.025, 11.43], [-2.952, -5.343, 11.423], [-2.952, -2.652, 11.419], [-2.952, 0.01, 11.418], [-2.952, -9.367, 12.666], [-2.952, -6.683, 12.645], [-2.952, -3.983, 12.648], [-2.952, -1.314, 12.666], [-2.952, -12.011, 12.686], [-4.804, -9.354, 12.655], [-4.784, -6.727, 12.64], [-4.78, -3.971, 12.63], [-4.797, -1.31, 12.641], [-4.802, -11.999, 12.646], [-1.101, -9.354, 12.655], [-1.121, -6.727, 12.64], [-1.124, -3.971, 12.63], [-1.107, -1.31, 12.641], [-1.102, -11.999, 12.646], [0.0, -10.676, 12.454], [0.0, -8.011, 12.443], [0.0, -5.342, 12.69], [0.0, -2.666, 12.498], [0.0, 0.002, 12.464], [-2.952, -10.68, 13.724], [-2.952, -8.028, 13.724], [-2.952, -5.338, 13.698], [-2.952, -2.647, 13.714], [-2.952, 0.004, 13.721], [-2.951, -2.071, 16.174], [-2.952, -5.276, 16.112], [-2.952, -8.351, 16.051], [-2.95, -11.883, 16.387], [0.001, -2.224, 15.793], [0.0, -5.282, 15.525], [0.001, -8.907, 16.036], [0.002, -12.223, 15.851], [0.002, 0.012, 18.622], [0.001, -3.341, 18.568], [0.0, -6.485, 18.329], [0.002, -10.254, 18.646], [-2.951, -0.336, 18.854], [-2.952, -3.58, 18.866], [-2.952, -6.941, 18.885], [-2.951, -10.157, 18.858], [-2.951, -1.569, 21.54], [-2.951, -4.904, 21.54], [-2.951, -8.239, 21.54], [-2.951, -11.574, 21.54], [0.001, -2.403, 21.54], [0.001, -5.738, 21.54], [0.001, -9.072, 21.54], [0.001, -12.407, 21.54], [0.001, 0.098, 24.474], [0.001, -3.236, 24.474], [0.001, -6.571, 24.474], [0.001, -9.906, 24.474], [-2.951, -0.735, 24.474], [-2.951, -4.07, 24.474], [-2.951, -7.405, 24.474], [-2.951, -10.74, 24.474]]}, "notes_on_the_results": {"warnings": ["The film lies on a thinner slab than the surface energy is for, and wasn't tried on a thicker one."]}, "run_times": ["search of a film's placings with PET-MAD (122 atoms): 107 s on 16 vCPUs (AMD EPYC).", "r²SCAN+rVV10 relaxation of a slab, 5 runs (32 to 122 atoms): 55 to 848 s each on 16 vCPUs (AMD EPYC, Intel Xeon).", "r²SCAN+rVV10 levels of a slab (122 atoms): 44 s on 16 vCPUs (AMD EPYC)."]}